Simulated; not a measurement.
{"formula": "Y3Ni4Si4", "space_group": "Immm", "property": "Bader charges", "method": {"name": "r²SCAN, with Bader's analysis of the density", "program": "our DFT code", "known_error": "In our tests on over 100 crystals, our DFT code's and VASP's mean charges of an element differed by 0.01 e in the median, and by about 0.3 e at most, in perchlorates, where our DFT code's match a calculation with all the electrons."}, "notes": ["Sites are numbered by element in the order of the structure's list, and are given only where an element's atoms differ by 0.05 e or more.", "A Bader charge is not an oxidation state: in a salt it's usually smaller, and in an alloy it also counts how the atoms share the space.", "Our own script averages the atoms' charges, and gives any maximum of the density on a bond between two like atoms of a non-metal or metalloid to those atoms.", "Electrons between the atoms, as in an electride, count as an atom's unless the density has a maximum there."], "values": {"mean_charges_e": {"Y": 1.65, "Ni": -0.49, "Si": -0.75}, "charges_of_unlike_sites_e": {"Si1": -1.11, "Si2": -0.38}, "mean_basin_volumes_Å3": {"Y": 14.1, "Ni": 14.4, "Si": 18.7}}, "structure": {"cell": {"a": 4.02, "b": 6.557, "c": 13.261}, "sites": [["Y", "2a", 0, 0, 0], ["Y", "4j", 0.5, 0, 0.3709], ["Ni", "8l", 0, 0.3045, 0.3219], ["Si", "4h", 0, 0.1872, 0.5], ["Si", "4i", 0, 0, 0.2182]], "relaxed_in": "r²SCAN", "starting_structure": "a calculated one from the Alexandria database"}, "ground_state": {"method": "r²SCAN", "program": "our DFT code", "energy_above_hull_meV_per_atom": 69, "magnetic_order": "none"}, "notes_on_the_results": {"notes": ["The remaining notes are on the crystal's structure and ground state.", "Another structure of this formula, one built by analogy with a form of Ce₃Ni₄Si₄, in space group Immm too but with its atoms arranged differently, lies 69 meV per atom below the crystal."]}, "run_times": {"this_property": ["Our DFT code, r²SCAN single point with Bader charges (11 atoms, 480 k-points): 83 s on 4 vCPUs (Intel Xeon)."]}}